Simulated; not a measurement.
{"formula": "Sc2O3", "space_group": "Ia-3", "property": "a U for most anions' p and metals' d shells, and the gap", "method": {"name": "ACBN0, starting from the crystal as relaxed in r²SCAN", "program": "Octopus 16.4; Quantum ESPRESSO 7.5", "run_in": "PBEsol+U by ACBN0", "as_run": ["Octopus calculated a U, less its J, for each shell below, from its own orbitals and occupations by ACBN0, self-consistently in PBEsol, without spin or spin–orbit coupling and with no atom moved."], "by_quantity": ["band gap: PBEsol with ACBN0's U's"], "in_general": "ACBN0 gives most anions' p shells and most metals' filled or filling d shells a U, from their Hartree–Fock energy, self-consistently in PBEsol without spin–orbit coupling. Its orbitals aren't orthogonalised, which can change gaps by 1 eV. A magnet starts from its ground state's order, and its orbitals' states aren't searched. On 67 crystals, four magnetic, our tests missed measured gaps by 0.5 eV on average, and by up to 2.4. Octopus calculates the U's and the bands, and Quantum ESPRESSO checks the gap with the same U's. Our own scripts read the gaps from them."}, "notes": ["Octopus calculated a U, less its J, for each shell below, from its own orbitals and occupations by ACBN0, self-consistently in PBEsol, without spin or spin–orbit coupling and with no atom moved.", "The band edges were sought on the k-mesh, and at the ground state's own edges and nearest valleys."], "values": {"band_gap_by_ACBN0_in_eV": 5.97, "mean_U_of_the_most_electronegative_anion's_p_shell_by_ACBN0_in_eV": 8.7}, "structure": {"cell": {"a": 9.836}, "sites": [["Sc", "8a", 0, 0, 0], ["Sc", "24d", 0.2859, 0, 0.25], ["O", "48e", 0.0955, 0.1415, 0.6311]], "relaxed_in": "r²SCAN", "starting_structure": "a measured one from the Crystallography Open Database"}, "notes_on_the_results": {"notes": ["Hubbard U: Sc1 3d 0.74, Sc2 3d 0.69 and O 2p 8.75 eV. No other shell gets one. A state counts towards a U by its share on that shell, so the U is smaller, often by half, where the shell's band mixes with another.", "Band gap: those U's give 5.97 eV (Quantum ESPRESSO, which checks it, gives 5.99 eV). It is direct. In plain PBEsol, on the same structure, the gap is 3.86 eV."]}, "run_times": {"this_calculation": ["Octopus, PBEsol ACBN0 self-consistent DFT+U ground state with a second run without U (40 atoms, 2×2×2 k-mesh, 50×50×50 real-space grid): 4.6 h on 32 vCPUs (Intel Xeon)."]}}